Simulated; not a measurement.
{"formula": "Zn4InAs3", "space_group": "R-3m", "property": "electric field gradients and quadrupole couplings", "method": {"name": "r²SCAN", "program": "our DFT code", "known_error": "In our tests on 74 crystals, 83 quadrupole couplings of various elements lay typically 10% from the measured ones, and within 25% four times in five, though small ones can be far off."}, "notes": ["The gradients are for atoms at rest. Vzz is the tensor's principal value of largest size. A coupling is the size of eQVzz/h, for the isotope's tabulated quadrupole moment Q (Stone, IAEA, INDC(NDS)-0833, 2021). A site's number counts its element's sites in the structure's order.", "Spin–orbit coupling is left out, which can move the gradients at and beside In. In our tests it moved some heavy elements' by next to nothing, and Bi's in Bi₂Se₃ by over half."], "caution": "Some of these results are doubtful; see the notes after them.", "structure": {"cell": {"a": 4.139, "c": 34.349}, "sites": [["Zn", "6c", 0, 0, 0.1976], ["Zn", "6c", 0, 0, 0.4141], ["In", "3a", 0, 0, 0], ["As", "3b", 0, 0, 0.5], ["As", "6c", 0, 0, 0.2694]], "relaxed_in": "r²SCAN", "starting_structure": "a calculated one from the Open Quantum Materials Database"}, "values": {"sites": {"Zn1": {"Vzz_1e21_V_per_m2": -3.13, "asymmetry": 0.0, "isotope": "67Zn", "quadrupole_coupling_size_MHz": 9.23, "highest_NQR_line_MHz": 2.77}, "Zn2": {"Vzz_1e21_V_per_m2": 8.44, "asymmetry": 0.0, "isotope": "67Zn", "quadrupole_coupling_size_MHz": 24.9, "highest_NQR_line_MHz": 7.47}, "In": {"Vzz_1e21_V_per_m2": -1.34, "asymmetry": 0.0, "isotope": "115In", "quadrupole_coupling_size_MHz": 25.0, "highest_NQR_line_MHz": 4.17}, "As1": {"Vzz_1e21_V_per_m2": -1.63, "asymmetry": 0.0, "Vzz_axis": "along c", "isotope": "75As", "quadrupole_coupling_size_MHz": 12.3, "highest_NQR_line_MHz": 6.15}, "As2": {"Vzz_1e21_V_per_m2": 6.61, "asymmetry": 0.0, "Vzz_axis": "along c (towards a neighbouring Zn)", "isotope": "75As", "quadrupole_coupling_size_MHz": 49.7, "highest_NQR_line_MHz": 24.8}}}, "ground_state": {"method": "r²SCAN", "program": "our DFT code", "energy_above_hull_meV_per_atom": 93, "magnetic_order": "none"}, "repeats": [{"of": "a calculation of field gradients", "report": ["Electric field gradients at As, by VASP in r²SCAN, for the crystal at rest. Vzz is the tensor's principal value of largest size, in 10²¹ V/m², and η its asymmetry. C_Q is the size of eQVzz/h, for ⁷⁵As, which has spin 3/2 and Q = +311 mb. Every atom is held where it was in our DFT code's calculation of the field gradients.", "As1: Vzz = −1.55 along c and η = 0, so ⁷⁵As has C_Q = 11.7 MHz and its NQR line at 5.85 MHz.", "As2: Vzz = +6.35 along c (towards a neighbouring Zn) and η = 0, so ⁷⁵As has C_Q = 47.7 MHz and its NQR line at 23.9 MHz.", "Of these sites As2 counts, since its gradient is the largest.", "Vzz at other sites: Zn1 −3.13, Zn2 +8.17, In −0.96.", "Spin–orbit coupling is left out, which can move the gradients at and beside In.", "In our tests in r²SCAN, gradients of over 10²¹ V/m² differed between the two codes by 2.5% in the median, and by 14% or more at one site in ten.", "The number of sites follows from the structure, which the repeat holds, so it isn't checked."]}], "notes_on_the_results": {"notes": ["By Löwdin's projections, As1's p orbital along the axis of Vzz holds 1.60 electrons, and the two across it 1.56 each on average; As2's p orbital along the axis of Vzz holds 1.39 electrons, and the two across it 1.50 each on average. These counts move charge from anions to cations, so they compare only between sites with like neighbours, and to about 0.03 electron. In our tests an imbalance of under 0.2 electron followed the gradient poorly.", "At Zn1, Zn2 and In, a coarser mesh of k-points may change the gradient by up to a quarter, or by 0.04 × 10²¹ V/m² where it is small."]}, "run_times": {"this_property": ["Our DFT code, r²SCAN single point with electric field gradients, 2 runs (8 atoms): 11 s (1,250 k-points) and 17 s (2,646 k-points) on 16 vCPUs (AMD EPYC).", "Our DFT code, r²SCAN single point (8 atoms, 675 k-points): 19 s on 4 vCPUs (AMD EPYC).", "Together these used 8.7 vCPU-minutes."]}}